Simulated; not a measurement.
{"formula": "SrCa2Se3", "space_group": "P-3m1", "property": "infrared spectrum", "method": {"name": "r²SCAN+rVV10, from the harmonic vibrations at Γ and the Born charges, with the response to a field in r²SCAN", "program": "dft", "known_error": "In our tests of r²SCAN on 200 measured infrared and Raman lines of 41 crystals, half of the frequencies were within 1.6% and nine in ten within 7%, soft ones worst, but no intensity was compared with a measurement."}, "notes": ["By symmetry, the optical modes are 2A1g + 2Eg, seen in Raman spectra alone; and 3A2u + 3Eu, seen in infrared spectra alone.", "Only a few kinds of bond are examined in naming a mode's motion, so it may also stretch others.", "The lines are at their harmonic, transverse frequencies. Stability away from Γ wasn't calculated. Intensities are areas, averaged over directions and for a mole of the formula as it's written. A relative one has the largest as 100, and is null where symmetry forbids the line. Brackets give the direction of the field that is absorbed. Only the main shares of the kinetic energy are given.", "The remaining notes are on the crystal's structure and ground state.", "The gap in r²SCAN+rVV10 is typically 20 to 30% too narrow, by our tests."], "structure": {"cell": {"a": 4.255, "c": 10.437}, "sites": [["Sr", "1a", 0, 0, 0], ["Ca", "2d", "1/3", "2/3", 0.3388], ["Se", "1b", 0, 0, 0.5], ["Se", "2d", "1/3", "2/3", 0.8217]], "relaxed_in": "r²SCAN+rVV10", "starting_structure": "a calculated one from the Open Quantum Materials Database"}, "values": {"infrared_active_lines": 6, "strongest_line_cm-1": 176, "its_intensity_km_per_mol": 974, "total_intensity_km_per_mol": 1583, "highest_polar_longitudinal_frequency_cm-1": 259, "lines": [{"frequency_cm-1": 89, "symmetry": "Eu (⊥ c)", "relative_intensity": 0, "raman_active": false, "kinetic_energy": "Se 52%, Sr 36%"}, {"frequency_cm-1": 98, "symmetry": "Eg", "relative_intensity": null, "raman_active": true, "kinetic_energy": "Se 75%, Ca 25%"}, {"frequency_cm-1": 126, "symmetry": "A2u (∥ c)", "relative_intensity": 3, "raman_active": false, "kinetic_energy": "Se 67%, Sr 30%"}, {"frequency_cm-1": 136, "symmetry": "A1g", "relative_intensity": null, "raman_active": true, "kinetic_energy": "Se 86%"}, {"frequency_cm-1": 139, "symmetry": "Eu (⊥ c)", "relative_intensity": 9, "raman_active": false, "kinetic_energy": "Se 57%, Sr 41%", "motion": "stretches Sr–Se"}, {"frequency_cm-1": 165, "symmetry": "A2u (∥ c)", "relative_intensity": 41, "raman_active": false, "kinetic_energy": "Se 52%, Sr 26%, Ca 22%", "motion": "stretches Sr–Se and Ca–Se"}, {"frequency_cm-1": 166, "symmetry": "Eg", "relative_intensity": null, "raman_active": true, "kinetic_energy": "Ca 75%, Se 25%", "motion": "stretches Ca–Se"}, {"frequency_cm-1": 176, "symmetry": "Eu (⊥ c)", "relative_intensity": 100, "raman_active": false, "kinetic_energy": "Ca 66%, Se 32%", "motion": "stretches Ca–Se"}, {"frequency_cm-1": 224, "symmetry": "A2u (∥ c)", "relative_intensity": 10, "raman_active": false, "kinetic_energy": "Ca 56%, Sr 22%, Se 22%", "motion": "stretches Ca–Se"}, {"frequency_cm-1": 256, "symmetry": "A1g", "relative_intensity": null, "raman_active": true, "kinetic_energy": "Ca 86%", "motion": "stretches Ca–Se"}]}, "ground_state": {"method": "r²SCAN+rVV10", "program": "dft", "energy_above_hull_meV_per_atom": 9, "magnetic_order": "none"}, "notes_on_the_results": {"notes": ["The Born charges, as means over directions and each element's atoms, are 2.37 for Sr, 2.32 for Ca and −2.34 for Se."]}, "run_times": {"this_property": ["r²SCAN+rVV10 finite-difference Γ-point phonons with their ground state (6 atoms, 81 k-points): 15 s on 16 vCPUs (Intel Xeon).", "r²SCAN DFPT permittivity and Born charges with their ground state (6 atoms, 81 k-points, further k-points of its own for the field's response): 33 s on 4 vCPUs (AMD EPYC).", "Together these used 6.2 vCPU-minutes."]}}